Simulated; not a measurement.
{"formula": "Zr2CoGa3", "space_group": "P6_3/mmc", "property": "optical response and colour of a metal", "method": {"name": "r²SCAN", "program": "dft", "known_error": "In our tests on 21 metals, its reflectance near 633 nm missed the measured one by 4 percentage points in the median, but by 19 to 28 in copper, TiN and AuAl₂, and in an earlier test by 38 in VN."}, "notes": ["The spectrum is that of independent particles, without local fields or spin–orbit coupling. The free electrons' damping isn't calculated, but taken as 0.1 eV. The transitions between bands are smeared by 0.1 eV, and their lifetimes, which would smooth peaks and dips, are left out.", "A reflectance is a flat surface's at normal incidence, and the colour is that of its mirror reflection in daylight. They and ε are means over polarisations. The film is free-standing and has that mean ε, and the sunlight is AM1.5G. The sphere is far smaller than the wavelength, and a value for a range is a mean over photon energy.", "These are the figures of the magnetic order that is given, and can change much with that order. The plasma energy and colour can be far off if the moments are false.", "The lowest plasmon is taken as the first energy at which ε₁ rises through zero with an ε₂ under 2, or under 5 if that zero is sharp. The strongest peak of energy loss can lie far higher. Over 8 eV ε₁ often grazes zero, so the plasmon can be many eV wide, and another zero could have counted. Its energy hasn't been tested against measurement.", "The remaining notes are on the crystal's structure and ground state.", "r²SCAN puts the magnetic metals Cr, Fe and Co too low in energy beside many of their compounds, so one that has been made can seem unstable, most of all where that element is among its competing phases.", "r²SCAN can give a metal moments that are too large, or that the real one lacks, and can choose the wrong order."], "values": {"unscreened_plasma_energy_of_free_electrons_eV": 2.63, "polarisation_of_plasmon_and_onset": "none, as they are those of the mean ε", "lowest_plasmon_eV": 16.62, "interband_onset_eV": null, "reflectance_percent": {"450 nm": 47, "550 nm": 48, "633 nm": 48, "650 nm": 48}, "permittivity_at_633_nm": {"ε1": 7.0, "ε2": 19}, "interband_ε2": {"0.5 eV": 36, "0.75 eV": 44, "1 eV": 45, "1.25 eV": 33, "1.5 eV": 23, "2 eV": 19, "3 eV": 17, "5 eV": 14}, "colour_CIELAB": {"L*": 75, "a*": -1, "b*": 0, "C*": 1}, "sunlight_absorbed_by_an_opaque_piece_percent": 47, "daylight_through_a_10_nm_film_percent": 24, "width_of_hyperbolic_range_eV": 0.0, "absorption_of_a_small_sphere_in_water_um2_per_um3": {"400 to 700 nm": 12, "700 to 1350 nm": 5.0}, "mean_interband_ε2_from_800_to_2500_nm": 37}, "structure": {"cell": {"a": 5.217, "c": 8.23}, "sites": [["Zr", "4f", "1/3", "2/3", 0.062], ["Co", "2a", 0, 0, 0], ["Ga", "6h", 0.8322, 0.6644, 0.25]], "relaxed_in": "r²SCAN", "starting_structure": "a calculated one from the Alexandria database"}, "ground_state": {"method": "r²SCAN", "program": "dft", "energy_above_hull_meV_per_atom": 35, "magnetic_order": "ferromagnetic"}, "notes_on_the_results": {"notes": ["The free electrons' plasma energy is 2.63 eV (2.6 across c and 2.7 along c). The mean ε₁ first rises through zero at 0.32 eV, but with an ε₂ of 48 that is too damped to count as a plasmon. The lowest zero that is sharp, or has little loss, is the plasmon at 16.62 eV.", "Up to 8 eV, the mean ε₂ of the transitions between bands has a local peak of 47 at 0.9 eV. It is already over 1 at 0.3 eV, the lowest energy that is looked at, so no onset is given. A clear window, in which it stays under 1 just above the plasmon, is looked for only where the plasmon lies under 5 eV.", "At 633 nm, depending on the polarisation, it reflects 49% across c and 46% along c, a contrast of 3 points.", "The absorption of a small sphere of it in water has no strong, clear peak between 0.5 and 5 eV, but rises to 36 μm² per μm³ by 5 eV. The sphere's plasmon needs ε₁ near −3.5 and a small ε₂.", "From 1.09 eV to 1.49 eV, ε₁ is negative for one polarisation and positive for another, and that is the widest of several such stretches. But to count as hyperbolic it has to be larger in size than ε₂ in both, and no such range is 0.05 eV wide. Within that stretch it comes nearest at 1.28 eV, where ε is 3.3 + 33i across c and −2.9 + 31i along c."]}, "run_times": {"this_property": ["r²SCAN single point with independent-particle optics (12 atoms, 600 k-points, 173 bands, k·p interpolation between the k-points, spin-polarised): 1.7 min on 16 vCPUs (Intel Xeon)."]}}